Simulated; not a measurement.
{"material": "amorphous Ge₂₃Sb₁₁Se₆₆", "nominal_atomic_percent": {"Ge": 23.0, "Sb": 11.0, "Se": 66.0}, "how_its_cells_were_made": "A learned potential (a NEP) cooled 6 melts of about 100 atoms (starting temperature 1200 K) at 0.7 K/ps, under 0.3 GPa, and another, PET-MAD, annealed them. VASP, in r²SCAN+rVV10 without spin, then relaxed each glass's atoms and volume at 0 K. The melts were cooled under a load, which was chosen to bring six trial glasses near their measured densities. So fast a quench leaves more disorder than a real glass has, and the composition may really crystallise or unmix.", "cell": "Number 4 of 6. One cell's values scatter about the glass's.", "atoms_in_the_cell": {"Ge": 23, "Sb": 12, "Se": 67}, "structure": {"method": "A learned potential's quench, last relaxed in r²SCAN+rVV10 by our DFT code.", "cubic_cell_side_angstrom": 14.664, "positions_angstrom": {"Ge": [[11.42, 13.01, 2.33], [6.71, 3.3, 3.68], [12.8, 5.52, 4.01], [6.9, 13.28, 14.44], [4.96, 0.8, 13.22], [5.43, 14.51, 9.54], [2.62, 10.26, 3.92], [0.14, 12.31, 2.64], [2.29, 7.95, 14.18], [8.54, 0.38, 2.47], [12.6, 12.99, 5.81], [0.83, 12.07, 6.53], [12.07, 7.62, 8.17], [6.95, 5.96, 1.0], [9.12, 12.61, 5.1], [0.46, 6.11, 11.86], [3.41, 2.34, 5.12], [6.91, 5.78, 6.32], [4.68, 9.02, 1.14], [8.68, 8.37, 6.85], [10.67, 9.58, 10.87], [0.44, 2.82, 3.16], [6.66, 5.55, 12.08]], "Sb": [[0.38, 6.34, 7.06], [11.91, 12.25, 12.27], [10.34, 7.15, 2.59], [8.0, 12.42, 11.01], [3.68, 9.83, 7.64], [12.78, 4.19, 10.0], [0.77, 3.43, 14.24], [3.55, 14.38, 1.64], [8.39, 2.71, 10.72], [14.17, 14.46, 13.9], [5.5, 7.22, 9.43], [11.06, 0.94, 9.23]], "Se": [[10.93, 7.31, 10.21], [4.28, 1.38, 11.08], [4.52, 13.17, 13.95], [6.94, 8.34, 0.88], [10.28, 14.56, 0.92], [7.52, 7.65, 4.89], [0.69, 4.79, 9.92], [2.04, 4.39, 2.52], [3.45, 2.18, 7.5], [3.6, 14.52, 7.92], [5.74, 5.34, 2.97], [2.67, 12.39, 5.02], [10.99, 8.93, 6.56], [7.72, 3.61, 5.78], [9.92, 3.2, 8.62], [4.77, 10.61, 2.9], [10.56, 12.63, 6.98], [14.43, 12.63, 12.06], [1.45, 13.19, 0.51], [14.23, 7.23, 4.74], [11.94, 11.28, 9.84], [13.46, 1.92, 9.09], [6.07, 7.78, 12.0], [7.34, 0.68, 13.33], [3.93, 1.96, 0.35], [12.63, 6.17, 1.75], [12.55, 5.33, 7.49], [12.9, 11.76, 1.03], [2.61, 8.56, 5.59], [10.03, 11.38, 3.29], [5.74, 4.68, 14.1], [3.0, 8.13, 9.46], [10.54, 5.57, 4.64], [5.44, 12.3, 10.52], [11.32, 9.83, 13.12], [0.79, 1.51, 12.49], [0.92, 9.98, 2.36], [14.29, 14.02, 7.13], [8.95, 4.94, 12.0], [9.28, 5.61, 0.8], [5.49, 4.71, 10.18], [3.02, 4.68, 4.76], [8.4, 6.38, 8.14], [6.82, 13.42, 2.14], [0.01, 8.59, 14.07], [1.68, 0.98, 4.06], [10.49, 1.43, 11.72], [2.65, 6.07, 12.75], [8.18, 2.63, 1.94], [4.67, 5.79, 6.94], [8.87, 0.28, 4.78], [8.34, 9.83, 10.51], [13.54, 4.93, 13.2], [13.79, 2.26, 1.27], [3.17, 7.29, 1.64], [14.54, 8.41, 11.71], [5.24, 1.43, 3.94], [13.6, 3.4, 4.86], [7.14, 11.36, 5.49], [1.7, 11.26, 8.54], [3.71, 9.82, 13.79], [12.46, 14.42, 3.92], [7.53, 0.32, 8.78], [7.69, 10.46, 7.63], [7.95, 11.46, 13.51], [14.26, 8.44, 8.43], [13.7, 10.9, 5.46]]}}, "density": {"method": "The volume that VASP's r²SCAN+rVV10 gave after the learned potential's quench.", "known_error": "It was about 4% under the measured density in 32 chalcogenide glasses and films.", "g_per_cm3": 4.44}, "thermal_conductivity": {"method": "Calculated by the harmonic theory of Allen and Feldman, in r²SCAN+rVV10 without spin, by our plane-wave PAW DFT code. That relaxed the cell's atoms again at its volume, to 0.003 eV/Å, and found its force constants by perturbation theory, at 300 eV and Γ. They were interpolated to 4×4×4 wavevectors, with the long-ranged forces of the Born charges. A mode's diffusivity sums its couplings to the others by the heat flux, and we gave that sum's delta function a Gaussian's standard deviation of 0.38 meV, which is four spacings of the lower half of the modes. The modes have Bose–Einstein statistics, and the structure is frozen at every temperature. Anharmonicity, the long free paths of sound waves, any electrons' heat and a film's interfaces are left out.", "known_error": "It usually reads low, and it failed its check on changes. For about 35 chalcogenide glasses and films at room temperature, it gave a median of about 0.75 of the measured value, and 0.6 to 1.15 for eight in ten. Most bulk selenides read about 0.7, as did Ge₂Sb₂Te₅, the best-measured film, while one laboratory's films and two Te-rich glasses mostly read high. It followed the changes among bulk Ge–Ga–Se glasses, but among like tellurides it did worse than assuming none. Other temperatures are unchecked, and many such glasses soften or crystallise below 600 K.", "cautions": ["Some of these results are doubtful; see the notes after them."], "at_300_k_w_per_m_k": 0.15, "along_x_y_and_z_at_300_k_w_per_m_k": [0.163, 0.137, 0.15], "by_temperature_w_per_m_k": {"100 K": 0.134, "150 K": 0.143, "200 K": 0.147, "250 K": 0.149, "300 K": 0.15, "400 K": 0.151, "500 K": 0.152, "600 K": 0.152}, "notes_on_the_results": {"cautions": ["In this cell, some interpolated modes away from Γ are imaginary, and are left out."]}}, "dielectric_response": {"method": "Perturbation theory in r²SCAN+rVV10 by our DFT code, on one shifted k-point, with the ions' part from the harmonic modes at Γ. One soft mode can dominate that part in a cell.", "known_error": "These weren't checked against measurements, and defect levels in a quenched cell's gap can inflate them. In 99 chalcogenide cells the electronic constant was a median 6% above that of a method in VASP, and the static one 9%.", "electronic_dielectric_constant": 6.99, "static_dielectric_constant": 13.5, "mean_born_charges_e": {"Ge": 2.43, "Sb": 2.66, "Se": -1.31}}, "run_times": ["r²SCAN+rVV10 relaxation, perturbation theory with a field and Allen–Feldman sums in our DFT code (102 atoms): 1,708 s on 16 vCPUs (Intel Xeon)."]}